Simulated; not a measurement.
{"what": "The least recoil energy that knocks SiF₂ off a surface, as in sputtering and in the ion step of plasma atomic layer etching", "surface": "bare Si(100), with buckled dimers (p(2×2)), then modified (added HF: 6 in the cell, or 5.1 per nm²)", "kick": "It's given to the group SiF₂, led by its Si, along the outward normal. All its atoms get the same velocity, whereas a real collision usually hits one. Of a recoil of the Si alone, only 43% would be the motion of the group as a whole, so its threshold could be quite different.", "series": "Other records change the material, its ending, the modifier, its coverage, the kicked atoms or the angle.", "method": "Born–Oppenheimer molecular dynamics in plane-wave PAW DFT, with r²SCAN in VASP, a cutoff of 400 eV and no dipole correction. It has a shifted 2×2 mesh, Gaussian smearing of 0.08 eV, whose free energy it follows, and the PAW files F, H and Si.", "search": "The kicked atoms are given one common velocity, and the rest start still, at 0 K. Velocity Verlet moves them on VASP's forces, with no thermostat and a time step that keeps each move under about 0.1 Å. As bonds stretch, the electrons are solved again from spin-polarised starts, and a lower state is taken. A trial near the threshold then goes back to about where that state became the lower. The energy that it still gains is added to the outward motion of the kicked atoms and their ligands. A trial ends once the leading atom has turned back, or has come clear, with whatever it carries, by 2.5 Å more than the covalent radii's sum and at least 4 Å, or by 0.8 Å less once it's over the whole slab and pulled by under 0.2 eV/Å. One that does neither in 1.6 ps or 700 steps, or that nears the slab's next image, counts as not leaving. One that is clear counts as leaving if it has energy to spare. That is its kinetic energy along the normal, less the binding that remains and the numerical drift of the total energy, of which a hot molecule, or one with atoms that weren't kicked, is charged only its rise's share. The binding comes from the slab and the fragment calculated apart, each neutral and as it stands. Kicks are tried until one that takes it off and one that doesn't lie within 6%. That assumes that a stronger kick never does less, which can fail where the atom runs into others or can take them with it. Where that seemed likely, a weaker kick was tried too.", "limits": "This is one site and one direction, and counts only the first flight. What leaves is taken to be neutral, and the electrons stay in their lowest state that was found. Their total spin is free to change, which a real flight may be too quick for, and would then cost more. There are no vibrations, which would spread the threshold, and no spin–orbit coupling, which would lower it for a heavy open-shell atom. It isn't the ion energy at which sputtering begins, since an ion passes on only part of its energy, and that has to be turned outwards.", "check_against_measurements": "Three thresholds in r²SCAN were checked against electron-beam damage. A threshold's largest part is the energy to free an atom, which was checked by 24 elements' cohesive energies, without zero-point or spin–orbit terms. In r²SCAN those are a mean of 0.36 eV (6%) off, and the differences between elements 0.51 eV (25%), of which 94% have the right sign. The three thresholds meet the marks that were set beforehand, but those differences miss theirs, of 20%, so a comparison between elemental solids is rough. Si's own cohesive energy is 4.67 eV, 0.2% over its sublimation enthalpy at 298 K (CODATA, 1989). Its bonds to other elements weren't checked.", "slab": "F₆H₂₂Si₅₆, over 118 Å². The slab was cut from the bulk crystal, with 7 atomic layers and an H-capped back. The lowest 2 layers and their H are held. Of the surface before its modification: The p(2×2) buckling stands in for the real face's closely related c(4×2). The modified layer is the lowest, in r²SCAN+rVV10 in our DFT code, of those that learned potentials proposed after 9,414 trial structures. A plasma leaves a layer that is less ordered, and often thicker. Its lattice is r²SCAN+rVV10's, from our DFT code. Its free atoms were relaxed in r²SCAN in VASP, to a largest force of 0.03 eV/Å.", "threshold_in_r²SCAN": {"eV": 5.47, "between_eV": [5.333, 5.607], "found": "as the middle of those two kicks, to within 2.5%", "the_Si_leaves_just_above_it_as": "SiF₂", "ratio_to_the_frozen_removal_energy": 1.52}, "the_kicked_atoms": {"about": "In r²SCAN, before the kick. Bonds are judged by distance, up to 1.25 times the covalent radii's sum, but none is counted between a compound's cations, and only one for an H on a non-metal. Bader's charges scatter by about 0.1 e between like atoms, and divide a bond between the host's own atoms unreliably.", "kicked_mass_Da": 66.1, "depth_of_the_Si_under_the_highest_atom_Å": 1.37, "bonds_to_the_rest_Å": {"Si–Si": [2.33, 2.34]}, "bonds_within_the_group_Å": {"Si–F": [1.6, 1.61]}, "Bader_charges_e": {"the_kicked_Si": 1.43, "the_whole_group": -0.28, "mean_of_the_atoms_that_hold_it": {"Si": 0.08}}, "the_slab's_gap_on_these_k_points_eV": 1.72}, "frozen_removal_energy": {"about": "The energy to take the kicked atoms far away with every atom frozen, theirs and the slab's, as single points on the r²SCAN structure. The slab and the free atoms are each neutral, and each the lowest that a few starting spins led to. The other methods start from r²SCAN's electronic states, and only rVV10 has long-range dispersion. Nothing relaxes, so it's more than a desorption energy.", "eV": {"r²SCAN": 3.6, "r²SCAN+rVV10": 3.83, "PBEsol": 3.43, "RPBE": 2.77, "HSE06": 3.52}, "the_methods": "agree that it costs energy", "spread_eV": 1.06, "spread_%_of_r²SCAN's": 29.4, "moments_in_r²SCAN_μB": {"free SiF₂": 0, "the slab that is left": 0.0}}, "trials_in_r²SCAN": [{"kick_eV": 5.333, "outcome": "the Si turned back", "after_fs": 163, "steps_calculated": 125, "highest_rise_of_the_group's_centre_Å": 1.99, "gained_by_changes_of_spin_state_eV": 0.04, "drift_of_the_total_energy_%_of_the_kick": 0.7}, {"kick_eV": 5.607, "outcome": "SiF₂ leaves", "after_fs": 280, "steps_calculated": 201, "highest_rise_of_the_group's_centre_Å": 3.48, "kinetic_energy_along_the_normal_eV": 0.21, "binding_that_remains_eV": 0.01, "spare_eV": 0.2, "gained_by_changes_of_spin_state_eV": 0.03, "drift_of_the_total_energy_%_of_the_kick": 0.0}, {"kick_eV": 5.669, "outcome": "SiF₂ leaves", "after_fs": 249, "steps_calculated": 178, "highest_rise_of_the_group's_centre_Å": 3.54, "kinetic_energy_along_the_normal_eV": 0.32, "binding_that_remains_eV": 0.02, "spare_eV": 0.29, "gained_by_changes_of_spin_state_eV": 0.03, "drift_of_the_total_energy_%_of_the_kick": 0.4}, {"kick_eV": 6.666, "outcome": "SiF₂ leaves", "after_fs": 100, "steps_calculated": 84, "highest_rise_of_the_group's_centre_Å": 2.86, "kinetic_energy_along_the_normal_eV": 1.72, "binding_that_remains_eV": 0.04, "spare_eV": 1.64, "gained_by_changes_of_spin_state_eV": 0.13, "drift_of_the_total_energy_%_of_the_kick": 0.7}], "the_slowest_flight_that_left": {"about": "In r²SCAN, after the kick of 5.607 eV. The rise, the kinetic energy and the pull are along the normal, for the centre of mass of the kicked atoms with any ligands that hung on them, less any that have broken away. Their moment is that within the PAW spheres, which hold only part of it.", "columns": ["fs", "rise_Å", "kinetic_energy_eV", "the_cell's_potential_energy_eV", "pull_back_eV_per_Å", "moment_μB"], "rows": [[13.3, 0.52, 4.76, 0.8, 2.83, 0.0], [28.3, 1.03, 3.13, 2.09, 3.35, 0.0], [47.8, 1.53, 1.47, 3.54, 3.21, 0.0], [83.8, 2.0, 0.23, 4.76, 1.04, 0.17], [155.8, 2.51, 0.2, 3.96, -0.13, 0.0], [220.3, 3.01, 0.21, 4.42, -0.01, 0.0]], "hardest_pull_eV_per_Å": 3.41, "at_a_rise_of_Å": 1.08, "as_SiF₂_comes_clear": {"angle_from_the_normal_deg": 10, "kinetic_energy_of_its_sideways_motion_eV": 0.01, "kinetic_energy_of_its_rotation_and_vibration_eV": 0.13, "kinetic_energy_of_the_slab_eV": 1.32, "largest_move_of_an_atom_of_the_slab_Å": 1.01}}, "tests_of_the_method": {"The frozen removal energy in r²SCAN on a Γ-centred 3×3 mesh": {"eV": 3.59, "difference_eV": 0.0, "difference_%": -0.1}}, "structure": {"about": "In Å, with atoms counted from 0.", "cell": [[10.872, 0.0, 0.0], [0.0, 10.872, 0.0], [0.0, 0.0, 24.4]], "symbols": ["Si", "Si", "Si", "Si", "Si", "Si", "Si", "Si", "Si", "Si", "Si", "Si", "Si", "Si", "Si", "Si", "H", "H", "H", "H", "H", "H", "H", "H", "H", "H", "H", "H", "H", "H", "H", "H", "Si", "Si", "Si", "Si", "Si", "Si", "Si", "Si", "Si", "Si", "Si", "Si", "Si", "Si", "Si", "Si", "Si", "Si", "Si", "Si", "Si", "Si", "Si", "Si", "Si", "Si", "Si", "Si", "Si", "Si", "Si", "Si", "Si", "Si", "Si", "Si", "Si", "Si", "Si", "Si", "F", "H", "H", "F", "H", "H", "F", "H", "F", "F", "F", "H"], "positions": [[5.436, 5.436, 2.928], [8.154, 8.154, 2.928], [5.436, 0.0, 2.928], [8.154, 2.718, 2.928], [0.0, 5.436, 2.928], [2.718, 8.154, 2.928], [0.0, 0.0, 2.928], [2.718, 2.718, 2.928], [9.513, 6.795, 4.287], [1.359, 9.513, 4.287], [9.513, 1.359, 4.287], [1.359, 4.077, 4.287], [4.077, 6.795, 4.287], [6.795, 9.513, 4.287], [4.077, 1.359, 4.287], [6.795, 4.077, 4.287], [4.622, 4.638, 2.007], [6.25, 6.233, 2.007], [7.356, 7.339, 2.007], [8.951, 8.968, 2.007], [4.644, 10.056, 2.0], [6.227, 0.815, 2.0], [7.338, 1.927, 2.0], [8.969, 3.509, 2.0], [0.791, 6.251, 2.0], [10.08, 4.62, 2.0], [3.533, 8.945, 2.0], [1.903, 7.362, 2.0], [0.814, 0.798, 2.007], [10.057, 10.074, 2.007], [1.92, 1.904, 2.007], [3.515, 3.532, 2.007], [8.168, 5.434, 5.639], [0.02, 8.149, 5.647], [8.151, 0.016, 5.644], [10.851, 2.724, 5.644], [2.705, 5.438, 5.64], [5.431, 8.171, 5.639], [2.72, 10.855, 5.645], [5.439, 2.701, 5.644], [1.365, 6.792, 7.038], [4.078, 9.512, 7.037], [1.331, 1.333, 6.965], [4.05, 4.054, 6.963], [6.816, 6.819, 6.956], [9.54, 9.541, 6.968], [6.796, 1.358, 7.038], [9.507, 4.079, 7.037], [0.012, 5.425, 8.412], [2.757, 8.119, 8.417], [-0.007, 0.009, 8.375], [2.663, 2.68, 8.3], [5.434, 5.44, 8.235], [8.196, 8.196, 8.293], [5.44, 10.866, 8.419], [8.124, 2.745, 8.416], [4.159, 6.711, 9.728], [6.814, 9.433, 9.731], [4.069, 1.44, 9.708], [6.71, 4.151, 9.711], [9.443, 6.799, 9.706], [1.363, 9.508, 9.722], [9.53, 1.395, 9.746], [1.408, 4.043, 9.739], [3.229, 4.929, 10.94], [5.942, 7.622, 10.961], [2.843, -0.071, 10.996], [4.925, 3.251, 10.943], [7.636, 5.925, 10.936], [10.988, 7.986, 10.999], [7.99, 11.017, 11.0], [-0.146, 2.912, 11.08], [12.038, 6.903, 11.57], [5.614, 7.952, 12.37], [5.246, 2.93, 12.355], [8.588, 10.461, 12.368], [0.416, 2.303, 12.302], [-1.141, 3.938, 11.499], [6.882, 12.071, 11.518], [8.009, 5.559, 12.329], [3.881, -1.082, 11.697], [10.383, 8.622, 12.329], [2.109, 0.625, 12.235], [2.924, 5.25, 12.356]], "held_atoms": [0, 1, 2, 3, 4, 5, 6, 7, 8, 9, 10, 11, 12, 13, 14, 15, 16, 17, 18, 19, 20, 21, 22, 23, 24, 25, 26, 27, 28, 29, 30, 31], "kicked_atoms": [66, 80, 82], "direction_of_the_kick": [0, 0, 1], "moves_of_over_0.2_Å_by_the_end_of_the_trial_at_5.607_eV": {"Si 42": [-0.04, 0.0, -0.2], "Si 58": [-0.19, -0.2, -0.17], "Si 61": [0.14, 0.14, -0.22], "Si 63": [-0.06, -0.03, -0.23], "Si 64": [-0.02, -0.18, -0.21], "Si 66": [0.58, 0.61, 4.05], "Si 67": [-0.06, -0.21, -0.17], "Si 69": [0.2, 0.14, -0.18], "Si 71": [0.23, -0.26, -0.18], "F 72": [0.29, 0.18, -0.25], "H 74": [-0.14, -0.16, -0.14], "H 76": [0.58, -0.53, -0.64], "H 77": [0.46, -0.45, 0.38], "F 78": [0.17, 0.07, 0.1], "H 79": [-0.22, -0.02, 0.06], "F 80": [-0.66, 0.07, 3.72], "F 81": [0.34, 0.33, -0.23], "F 82": [-0.18, 0.32, 2.38], "H 83": [-0.06, -0.22, -0.2]}}, "run_times": ["r²SCAN relaxation in VASP (84 atoms): 309 s on 32 vCPUs (Intel Xeon).", "single point in VASP (r²SCAN), 7 runs (81 to 84 atoms): 64 to 524 s each on 32 vCPUs (AMD EPYC, Intel Xeon).", "single points of a free atom or molecule in VASP, in several spin states (r²SCAN), 4 runs (3 atoms): 39 to 52 s each on 16 vCPUs (AMD EPYC, Intel Xeon).", "a leg of a r²SCAN trajectory in VASP, 11 runs (84 atoms): 2,841 to 4,864 s each on 32 vCPUs (AMD EPYC, Intel Xeon).", "single points in VASP (r²SCAN, r²SCAN+rVV10, PBEsol, RPBE), 2 runs (81 to 84 atoms): 125 to 404 s each on 32 vCPUs (AMD EPYC).", "single points of a free atom or molecule in VASP, in several spin states (r²SCAN, r²SCAN+rVV10, PBEsol, RPBE) (3 atoms): 51 s on 16 vCPUs (AMD EPYC).", "r²SCAN single point in VASP, with Bader's charges by critic2 (84 atoms): 84 s on 32 vCPUs (AMD EPYC).", "single points in VASP (r²SCAN, HSE06), 2 runs (81 to 84 atoms): 547 to 2,121 s each on 32 vCPUs (AMD EPYC, Intel Xeon).", "single points of a free atom or molecule in VASP, in several spin states (r²SCAN, HSE06) (3 atoms): 67 s on 16 vCPUs (AMD EPYC)."]}